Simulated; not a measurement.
{"formula": "Ba6Y2W3O18", "space_group": "R-3m", "property": "surface energy and band edges", "of": {"face": "(0 1 -1 2)", "termination": "Y, with BaO at 0.87 Å beneath it as cut"}, "method": {"name": "r²SCAN on a slab, with HSE06 for the band edges that are marked so", "program": "dft", "known_error": "In our tests on ten faces, ionisation energies were on average 0.4 eV off in HSE06 and 0.8 in r²SCAN, and up to 1.1 and 1.7 too low (MgO), and seven faces' affinities 0.3 and 0.4 eV off on average, and up to 0.9 and 1.2; the surface energy is untested."}, "notes": ["The band edges are the crystal's own, and leave out the face's states in the gap.", "The cut isn't flat, but goes round some atoms.", "The cut breaks 23.1 Ba–O (2.73 to 3.19 Å) and 6.9 Y–O (2.18 to 2.30 Å) bonds per nm², for the two new faces together.", "The slab is bare and stoichiometric. A learned potential (PET-OMat) chose its cut and starting positions, from which r²SCAN relaxed it, with its middle held. A reconstruction may have been missed.", "The values leave out spin–orbit coupling.", "The remaining notes are on the crystal's structure and ground state.", "In a wide-gap oxide of Ti, V, Nb, Ta, Mo or W, the gap in r²SCAN is typically 0 to 15% below the measured edge of absorption, by our tests."], "caution": "Some of these results are doubtful; see the notes after them.", "values": {"surface_energy_J_per_m2": 1.27, "ionisation_energy_eV": 3.33, "electron_affinity_eV": 0.2, "ionisation_energy_hse06_eV": 3.96, "electron_affinity_hse06_eV": -0.15, "gap_at_face_eV": 2.05, "empty_surface_states_below_conduction_bottom_eV": 1.08, "tensile_surface_stress_averaged_over_directions_N_per_m": 0.4, "outer_atoms_move_out_from_slab_middle_A": {"Y": -0.13}}, "structure": {"cell": {"a": 5.894, "c": 42.906}, "sites": [["Ba", "6c", 0, 0, 0.0884], ["Ba", "6c", 0, 0, 0.1872], ["Ba", "6c", 0, 0, 0.3639], ["Y", "6c", 0, 0, 0.2752], ["W", "3a", 0, 0, 0], ["W", "6c", 0, 0, 0.4491], ["O", "18h", 0.1531, 0.8469, 0.4186], ["O", "18h", 0.1546, 0.8454, 0.9743], ["O", "18h", 0.1579, 0.8421, 0.5302]], "relaxed_in": "r²SCAN", "starting_structure": "a guess, made by putting other elements into another crystal's structure, and relaxing or resizing it with learned potentials", "slab": {"atoms": 145, "thickness_A": 24.8, "surface_cell": {"a": 5.89, "b": 14.7, "gamma": 90.0}}}, "ground_state": {"method": "r²SCAN", "program": "dft", "energy_above_hull_meV_per_atom": 0, "magnetic_order": "none"}, "notes_on_the_results": {"notes": ["The lowest of the face's empty states lies only 1.29 eV under the vacuum level, and so may reach well outside the face."]}, "run_times": {"this_property": ["The learned potential PET-OMat, first guess at the structure, which DFT may not use (29 atoms): 11 s on 4 vCPUs (AMD EPYC).", "The learned potential PET-OMat, screening and relaxations of candidate slabs, 4 runs: from 2.2 min (at most 128 atoms, 1 face) to 11 min (at most 128 atoms, 12 faces) on 16 vCPUs, summing to 21 min.", "r²SCAN relaxation in a fixed cell, 6 runs (cell with vacuum): from 12 s (29 atoms, 9 k-points, 8 steps) to 82 s (145 atoms, 6 k-points, 8 steps) on 16 vCPUs (AMD EPYC), summing to 4.7 min.", "r²SCAN single point, 5 runs (29 atoms): from 16 s (32 k-points) to 80 s (48 k-points) on 4 vCPUs, summing to 3.9 min.", "r²SCAN single point, 7 runs (cell with vacuum): from 9 s (58 atoms, 16 k-points) to 94 s (145 atoms, 8 k-points) on 16 vCPUs (AMD EPYC), summing to 5.0 min.", "r²SCAN single point with band energies, 3 runs (cell with vacuum): from 29 s (58 atoms, 16 k-points, bands at 12 k-points) to 3.4 min (145 atoms, 8 k-points, bands at 18 k-points) on 16 vCPUs (AMD EPYC), summing to 6.0 min.", "r²SCAN single point with band energies, 2 runs (29 atoms, bands at 1 k-point): 21 s (16 k-points) and 26 s (25 k-points) on 4 vCPUs (Intel Xeon).", "HSE06 single point with band energies (29 atoms, 16 k-points, bands at 2 k-points): 38 s on 16 vCPUs (AMD EPYC).", "HSE06 single point, 3 runs (cell with vacuum): from 20 s (29 atoms, 9 k-points) to 1.7 min (87 atoms, 3 k-points) on 16 vCPUs (AMD EPYC), summing to 3.7 min.", "Together these used 11 vCPU-hours.", "These runs were for 3 cuts of its faces together."]}}